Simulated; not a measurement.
{"formula": "BaRuO3", "space_group": "R-3m", "property": "surface energy and band edges", "of": {"face": "(1 0 -1 1)", "terminations": ["Ba, with O at 0.14 Å beneath it as cut", "BaO, with Ba at 1.06 Å beneath it as cut"]}, "method": {"name": "r²SCAN on a slab, with HSE06 for the band edges that are marked so", "program": "dft", "known_error": "Magnets with a gap are untested, and on ten faces of other crystals ionisation energies were on average 0.8 eV too low in r²SCAN and 0.4 eV off in HSE06, and up to 1.7 and 1.1 too low."}, "notes": ["The slab was started in the crystal's magnetic order, and no other was tried at the face.", "The band edges are the crystal's own, and leave out the face's states in the gap, which either side may hold.", "The moments are sizes, for each element's outermost atoms, however deep those lie. Each is within a sphere whose radius is about 0.4 of its atom's shortest bond, so a change in that bond at the face changes the value by that alone.", "The cut breaks 28.1 Ba–O (2.88 to 3.01 Å) and 2.3 Ru–O (1.99 Å) bonds per nm², for the two new faces together.", "The slab's two sides differ, so its energy and stress are their means, and any pair of numbers is in the order of the terminations.", "The slab's atoms weren't shaken in DFT, so any distortion that orders the orbitals at the face may have been missed. In our tests with a U on six faces whose ions have a choice of orbitals, shaking lowered two surface energies, by 12 and 23%.", "The slab is bare and stoichiometric. A learned potential (PET-OMat) chose its cut and starting positions, from which r²SCAN relaxed it, with its middle held. A reconstruction may have been missed.", "The remaining notes are on the crystal's structure and ground state.", "A real form can lie above another if it is made at high pressure or temperature. DFT can also misrank two forms, as r²SCAN puts rutile above anatase, and hcp Co above bcc.", "r²SCAN can choose the wrong magnetic order, or give one to a crystal that really has none."], "caution": "The crystal's structure or ground state is in some doubt; see the notes after the results.", "structure": {"cell": {"a": 5.755, "c": 21.702}, "sites": [["Ba", "3a", 0, 0, 0], ["Ba", "6c", 0, 0, 0.2191], ["Ru", "3b", 0, 0, 0.5], ["Ru", "6c", 0, 0, 0.3837], ["O", "9e", 0.5, 0, 0], ["O", "18h", 0.1554, 0.8446, 0.5598]], "relaxed_in": "r²SCAN", "starting_structure": "a calculated one from the Materials Project", "slab": {"atoms": 75, "thickness_A": 24.3, "surface_cell": {"a": 5.75, "b": 7.96, "gamma": 111.2}}}, "values": {"mean_surface_energy_J_per_m2": 0.82, "ionisation_energy_eV": [3.53, 2.45], "electron_affinity_eV": [3.17, 2.09], "ionisation_energy_hse06_eV": [4.32, 3.12], "electron_affinity_hse06_eV": [2.91, 1.71], "filled_surface_states_above_valence_top_eV": 0.12, "mean_tensile_surface_stress_averaged_over_directions_N_per_m": 0.4, "outer_atoms_move_out_from_slab_middle_A": [{"Ba": -0.18}, {"O": -0.2, "Ba": -0.3}], "moment_within_spheres_of_topmost_atoms_μB": [{"Ru": 0.44}, {"Ru": 1.18}], "their_moment_within_spheres_in_the_crystal_μB": [{"Ru": 0.98}, {"Ru": 0.98}]}, "ground_state": {"method": "r²SCAN", "program": "dft", "energy_above_hull_meV_per_atom": 6, "magnetic_order": "antiferromagnetic"}, "notes_on_the_results": {"notes": ["Another cut of this face gives 0.82 J/m².", "The remaining notes are on the crystal's structure and ground state.", "The crystal lies 6 meV per atom above another structure of this formula, one from the Materials Project in space group P6_3/mmc.", "Without a U, the gap in r²SCAN of a compound with moments on an open d shell can be several times too narrow.", "The ground state leaves out spin–orbit coupling, which is strong on Ru, and can change or remove the moments, and with them the order and any gap."]}, "run_times": {"this_property": ["The learned potential PET-OMat, first guess at the structure, which DFT may not use (15 atoms): 7 s on 4 vCPUs (AMD EPYC).", "The learned potential PET-OMat, screening and relaxations of candidate slabs, 4 runs: from 2.1 min (at most 96 atoms, 1 face) to 6.8 min (at most 96 atoms, 12 faces) on 16 vCPUs (AMD EPYC), summing to 17 min.", "r²SCAN single point, 21 runs (spin-polarised): from 52 s (30 atoms, 25 k-points, cell with vacuum) to 1.9 h (75 atoms, 60 k-points, cell with vacuum) on 16 vCPUs (AMD EPYC), summing to 3.7 h.", "r²SCAN single point, 4 runs (spin-polarised): from 25 s (15 atoms, 5×5×5 k-mesh) to 2.9 min (15 atoms, 175 k-points) on 4 vCPUs (AMD EPYC), summing to 5.8 min.", "r²SCAN single point (150 atoms, 10 k-points, spin-polarised, cell with vacuum): 27 min on 32 vCPUs (AMD EPYC).", "r²SCAN relaxation in a fixed cell, 8 runs (spin-polarised, cell with vacuum): from 3.5 min (45 atoms, 16 k-points, 6 steps) to 53 min (75 atoms, 12 k-points, 8 steps) on 16 vCPUs, summing to 2.9 h.", "r²SCAN relaxation in a fixed cell, 2 runs (8 k-points, spin-polarised, cell with vacuum): 2.7 h (150 atoms, 9 steps) and 2.9 h (90 atoms, 8 steps) on 32 vCPUs (AMD EPYC).", "r²SCAN single point with band energies, 4 runs (spin-polarised, cell with vacuum): from 2.9 min (45 atoms, 25 k-points, bands at 12 k-points) to 26 min (75 atoms, 25 k-points, bands at 26 k-points) on 16 vCPUs (AMD EPYC), summing to 64 min.", "r²SCAN single point with band energies, 2 runs (15 atoms, bands at 1 k-point, spin-polarised): 30 s (49 k-points) and 51 s (108 k-points) on 4 vCPUs (AMD EPYC).", "r²SCAN single point with band energies (150 atoms, 10 k-points, bands at 18 k-points, spin-polarised, cell with vacuum): 52 min on 32 vCPUs (AMD EPYC).", "HSE06 single point with band energies (15 atoms, 49 k-points, bands at 2 k-points, spin-polarised): 4.8 min on 16 vCPUs (Intel Xeon).", "HSE06 single point, 3 runs (spin-polarised, cell with vacuum): from 22 min (30 atoms, 9 k-points) to 2.8 h (45 atoms, 9 k-points) on 16 vCPUs (AMD EPYC), summing to 4.0 h.", "r²SCAN relaxation in a fixed cell, with its SCF unconverged (90 atoms, 8 k-points, spin-polarised, cell with vacuum): 27 min on 16 vCPUs (AMD EPYC).", "HSE06 single point, with its SCF unconverged (90 atoms, 6 k-points, spin-polarised, cell with vacuum): 19 min on 32 vCPUs (AMD EPYC).", "HSE06 single point, with its SCF unconverged, 2 runs (45 atoms, 6 k-points, spin-polarised, cell with vacuum): 4.3 to 14 min each on 16 vCPUs (AMD EPYC).", "HSE06 single point, unfinished (90 atoms, 6 k-points, spin-polarised, cell with vacuum): 10 h on 32 vCPUs (AMD EPYC).", "Together these used 755 vCPU-hours.", "These runs were for 5 cuts of its faces together."]}}